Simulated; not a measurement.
{"formula": "Sc2CoPt3Si4", "space_group": "P-4m2", "property": "plasma frequency and Fermi velocity", "method": {"name": "r²SCAN", "program": "The DFT code and BoltzTraP2 26.3.1", "known_error": "In our tests on 28 metals, its plasma frequencies missed the measured ones by 13% in the median and were mostly too high, most of all in the magnets Fe and FeSn, at 1.7 and 2.6 times the measured."}, "notes": ["BoltzTraP2 interpolated the bands from 2052 irreducible k-points. The sums over the Fermi surface are at 300 K, without spin–orbit coupling, averaged over magnetic domains. The plasma frequency is Drude's, unscreened. All electrons are taken to have one mean free path λ, which isn't calculated. Correlations that make electrons heavier are left out.", "These are the figures of the magnetic order that is given, and can change much with that order.", "The remaining notes are on the crystal's structure and ground state.", "r²SCAN puts the magnetic metals Cr, Fe and Co too low in energy beside many of their compounds, so one that has been made can seem unstable, most of all where that element is among its competing phases."], "caution": "The crystal's structure or ground state is in some doubt; see the notes after the results.", "values": {"plasma_frequency_eV": 3.71, "rms_fermi_velocity_1e5_m_per_s": 4.47, "resistivity_times_mean_free_path_1e-16_ohm_m2": 17.1, "lowest_plasma_frequency_eV": 3.66, "highest_plasma_frequency_eV": 3.8, "resistivity_times_mean_free_path_along_best_axis_1e-16_ohm_m2": 16.8, "resistivity_times_mean_free_path_along_worst_axis_1e-16_ohm_m2": 17.6}, "structure": {"cell": {"a": 3.866, "c": 10.413}, "sites": [["Sc", "2g", 0, 0.5, 0.2295], ["Co", "1a", 0, 0, 0], ["Pt", "1b", 0.5, 0.5, 0], ["Pt", "2g", 0, 0.5, 0.6401], ["Si", "1c", 0.5, 0.5, 0.5], ["Si", "1d", 0, 0, 0.5], ["Si", "2g", 0, 0.5, 0.8668]], "relaxed_in": "r²SCAN", "starting_structure": "a calculated one from the Alexandria database"}, "ground_state": {"method": "r²SCAN", "program": "dft", "energy_above_hull_meV_per_atom": 60, "magnetic_order": "antiferromagnetic"}, "notes_on_the_results": {"notes": ["The plasma frequency is 3.66 eV in the ab plane and 3.80 along c, with a root mean square of 3.71. On their own k-mesh, these sums have 0.41 states per eV and atom at the Fermi level.", "The resistivity times λ is 16.8 × 10⁻¹⁶ Ω m² in the ab plane and 17.6 along c, with a harmonic mean of 17.1.", "The remaining notes are on the crystal's structure and ground state.", "Only some starts reach its moments, and DFT often gives such a metal moments that the real one lacks, so this one's may not be real."]}, "run_times": {"this_property": ["r²SCAN single point with band energies, 14 runs (20 atoms, 300 k-points, spin-polarised): from 61 s (bands at 132 k-points) to 4.2 min (bands at 320 k-points) on 16 vCPUs, summing to 31 min.", "BoltzTraP2, band interpolation and Boltzmann transport, 5 runs (20 atoms, 18 bands): from 4 s (54 irreducible k-points) to 40 s (2,052 irreducible k-points) on 4 vCPUs (AMD EPYC), summing to 62 s.", "Together these used 8.3 vCPU-hours."]}}